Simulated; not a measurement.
{"formula": "Pr6Pd13Cd4", "space_group": "Im-3m", "property": "plasma frequency and Fermi velocity", "method": {"name": "r²SCAN", "program": "Our DFT code and BoltzTraP2 26.3.1", "known_error": "In our tests on 28 metals, its plasma frequencies missed the measured ones by 13% in the median and were mostly too high, most of all in the magnets Fe and FeSn, at 1.7 and 2.6 times the measured."}, "notes": ["BoltzTraP2 interpolated the bands from 145 irreducible k-points. The sums over the Fermi surface are at 300 K, without spin–orbit coupling. The plasma frequency is Drude's, unscreened. All electrons are taken to have one mean free path λ, which isn't calculated. Correlations that make electrons heavier are left out.", "The remaining notes are on the crystal's structure and ground state.", "Pr is calculated as trivalent, with its 4f electrons held in the core, so their moment and levels are left out. Its PAW file is pslibrary's, regenerated with an added f projector that was set by agreement with VASP."], "values": {"plasma_frequency_eV": 2.81, "rms_fermi_velocity_1e5_m_per_s": 4.63, "resistivity_times_mean_free_path_1e-16_ohm_m2": 29.8}, "structure": {"cell": {"a": 9.835}, "sites": [["Pr", "12e", 0.3026, 0, 0], ["Pd", "2a", 0, 0, 0], ["Pd", "24h", 0, 0.3396, 0.3396], ["Cd", "8c", 0.25, 0.25, 0.25]], "relaxed_in": "r²SCAN", "starting_structure": "a calculated one from the Materials Project"}, "ground_state": {"method": "r²SCAN", "program": "our DFT code", "energy_above_hull_meV_per_atom": 0, "magnetic_order_without_4f_moments": "none"}, "notes_on_the_results": {"notes": ["On their own k-mesh, these sums have 0.29 states per eV and atom at the Fermi level."]}, "run_times": {"this_property": ["Our DFT code, r²SCAN single point with band energies, 7 runs (23 atoms, 5×5×5 k-mesh): from 11 s (bands at 16 k-points) to 2.6 min (bands at 320 k-points) on 16 vCPUs, summing to 8.4 min.", "BoltzTraP2, band interpolation and Boltzmann transport, 4 runs (23 atoms, 6 bands): from 3 s (16 irreducible k-points) to 5 s (145 irreducible k-points) on 4 vCPUs (Intel Xeon), summing to 15 s.", "Together these used 2.3 vCPU-hours."]}}